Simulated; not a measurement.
{"formula": "La2Pd3Zn", "space_group": "Fmmm", "property": "Bader charges", "method": {"name": "r²SCAN, with Bader's analysis of the density", "program": "our DFT code", "known_error": "In our tests on over 100 crystals, our DFT code's and VASP's mean charges of an element differed by 0.01 e in the median, and by about 0.3 e at most, in perchlorates, where our DFT code's match a calculation with all the electrons."}, "notes": ["Sites are numbered by element in the order of the structure's list, and are given only where an element's atoms differ by 0.05 e or more.", "A Bader charge is not an oxidation state: in a salt it's usually smaller, and in an alloy it also counts how the atoms share the space.", "Our own script averages the atoms' charges, and gives any maximum of the density on a bond between two like atoms of a non-metal or metalloid to those atoms.", "Electrons between the atoms, as in an electride, count as an atom's unless the density has a maximum there."], "values": {"mean_charges_e": {"La": 1.56, "Pd": -0.99, "Zn": -0.14}, "charges_of_unlike_sites_e": {"Pd1": -1.04, "Pd2": -0.97}, "mean_basin_volumes_Å3": {"La": 22.1, "Pd": 24.4, "Zn": 17.6}}, "structure": {"cell": {"a": 7.71, "b": 9.196, "c": 15.243}, "sites": [["La", "8f", 0.25, 0.25, 0.25], ["La", "8g", 0.2474, 0, 0], ["Pd", "8i", 0, 0, 0.167], ["Pd", "16m", 0, 0.236, 0.4117], ["Zn", "8i", 0, 0, 0.3309]], "relaxed_in": "r²SCAN", "starting_structure": "a calculated one from the Alexandria database"}, "ground_state": {"method": "r²SCAN", "program": "our DFT code", "energy_above_hull_meV_per_atom": 40, "magnetic_order": "none"}, "run_times": {"this_property": ["Our DFT code, r²SCAN single point with Bader charges (12 atoms, 400 k-points): 15 s on 16 vCPUs (AMD EPYC)."]}}